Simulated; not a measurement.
{"series": "Exchange of acac in Ga(acac)3 with a co-reactant, in the gas", "what_changes": "the co-reactant", "about": "These values are gathered from the members' own records, and the series may have further members that aren't given here. A pair of members is compared in the methods that have both. The methods disagree on it if two put it in opposite orders, each by more than any stated margin, and it's otherwise too close to tell if one is within that margin. Signs are counted likewise. A percentage is null where the mean size is within the margin. Agreement between methods doesn't show that they're right.", "quantities": [{"quantity": "the reaction's enthalpy at 298 K, in kJ/mol", "methods_and_checks": ["Single points, in Gaussian bases, on PBE0-D3(BJ) structures, with shared vibrational and spin–orbit terms. CCSD(T) is in a triple-zeta basis, with MP2's correction to quadruple zeta. A member may never have been made. The check that follows covers only the members that are marked as within it. On 30 measured exchange enthalpies (nearly all the mean, per ligand, of replacing all of a centre's halides, methyls or hydrides with HF or water), ωB97M-V is off by a mean of 5 kJ/mol (11%), and passes the marks that were set beforehand."], "members": [{"member": "HF, which leaves F on the centre and gives H–acac", "ωB97M-V": 20.9, "PBE0-D3(BJ)": 12.0, "r²SCAN-D4": 17.0, "ωB97M(2)": 22.5}, {"member": "NH3, which leaves NH2 on the centre and gives H–acac", "ωB97M-V": 88.9, "PBE0-D3(BJ)": 79.3, "r²SCAN-D4": 91.2, "ωB97M(2)": 90.8}, {"member": "H2O, which leaves OH on the centre and gives H–acac", "ωB97M-V": 63.6, "PBE0-D3(BJ)": 54.0, "r²SCAN-D4": 61.8, "ωB97M(2)": 63.8}], "agreement": {"margin": 4.0, "all methods": {"on_each_member's_sign": {"agree": 3, "disagree": 0}, "on_each_pair's_order": {"agree": 3, "disagree": 0}}, "PBE0-D3(BJ) against ωB97M-V": {"on_each_member's_sign": {"agree": 3, "disagree": 0}, "on_each_pair's_order": {"agree": 3, "disagree": 0}, "mean_difference": -9.37, "mean_absolute_difference_as_percent_of_the_mean_size": 16.2, "mean_absolute_difference_in_changes_between_members_as_percent_of_their_mean_size": 1.0}, "r²SCAN-D4 against ωB97M-V": {"on_each_member's_sign": {"agree": 3, "disagree": 0}, "on_each_pair's_order": {"agree": 3, "disagree": 0}, "mean_difference": -1.13, "mean_absolute_difference_as_percent_of_the_mean_size": 4.6, "mean_absolute_difference_in_changes_between_members_as_percent_of_their_mean_size": 9.1}, "ωB97M(2) against ωB97M-V": {"on_each_member's_sign": {"agree": 3, "disagree": 0}, "on_each_pair's_order": {"agree": 3, "disagree": 0}, "mean_difference": 1.23, "mean_absolute_difference_as_percent_of_the_mean_size": 2.1, "mean_absolute_difference_in_changes_between_members_as_percent_of_their_mean_size": 2.5}}}, {"quantity": "the saddle point's enthalpy over the separate reactants at 298 K, in kJ/mol", "methods_and_checks": ["Single points, in Gaussian bases, on PBE0-D3(BJ) structures, with shared vibrational and spin–orbit terms. CCSD(T) is in a triple-zeta basis, with MP2's correction to quadruple zeta. A member may never have been made. The check that follows covers only the members that are marked as within it. A check on 9 measured activation energies (of β-hydride elimination from alkyls of B, Al and Ga, and of the decay of SiH4, Si2H6 and GeH4) missed its marks, as only 5 gave a saddle in PBE0. With ωB97M-V added for such saddles, 9 of the same cases give one, and ωB97M-V is off by a mean of 10 kJ/mol (6.3%), and most on Si2H6, whose saddle lies under its products. Its changes between like molecules are 83% off, and too few are clear for a verdict. Any complex of the two reactants isn't calculated here. Where a Lewis acid meets a base such as NH3 or H2O, the barrier from their complex can be higher by 100 kJ/mol or more."], "members": [{"member": "HF, which leaves F on the centre and gives H–acac", "ωB97M-V": 58.3, "PBE0-D3(BJ)": 58.4, "r²SCAN-D4": 54.1, "ωB97M(2)": 63.6}, {"member": "H2O, which leaves OH on the centre and gives H–acac", "ωB97M-V": 79.7, "PBE0-D3(BJ)": 75.1, "r²SCAN-D4": 73.2, "ωB97M(2)": 83.4}], "agreement": {"margin": 4.0, "all methods": {"on_each_member's_sign": {"agree": 2, "disagree": 0}, "on_each_pair's_order": {"agree": 1, "disagree": 0}}, "PBE0-D3(BJ) against ωB97M-V": {"on_each_member's_sign": {"agree": 2, "disagree": 0}, "on_each_pair's_order": {"agree": 1, "disagree": 0}, "mean_difference": -2.25, "mean_absolute_difference_as_percent_of_the_mean_size": 3.4, "mean_absolute_difference_in_changes_between_members_as_percent_of_their_mean_size": 22.0}, "r²SCAN-D4 against ωB97M-V": {"on_each_member's_sign": {"agree": 2, "disagree": 0}, "on_each_pair's_order": {"agree": 1, "disagree": 0}, "mean_difference": -5.35, "mean_absolute_difference_as_percent_of_the_mean_size": 7.8, "mean_absolute_difference_in_changes_between_members_as_percent_of_their_mean_size": 10.7}, "ωB97M(2) against ωB97M-V": {"on_each_member's_sign": {"agree": 2, "disagree": 0}, "on_each_pair's_order": {"agree": 1, "disagree": 0}, "mean_difference": 4.5, "mean_absolute_difference_as_percent_of_the_mean_size": 6.5, "mean_absolute_difference_in_changes_between_members_as_percent_of_their_mean_size": 7.5}}}]}